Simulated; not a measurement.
{"formula": "Sr6AgIn3", "space_group": "P2_1/m", "property": "relaxed structure and formation energy", "method": {"name": "r²SCAN", "program": "dft", "known_error": "On alloys and other crystals with few anions or none in our tests, it missed measured formation enthalpies by 0.05 eV per atom and volumes by 1.5% on average. Its competing phases and elements may have used any of our builds. Put on one zero, their energies agreed within 0.13 meV per atom in nine of ten, but about one magnetic run in fifty ended in another state."}, "notes": ["A learned potential took the relaxation's first steps, and DFT finished it. No distortion of lower symmetry was looked for, except any that an order of spins or orbitals brings, so the crystal may be unstable against one.", "The hull is built from a list of measured and predicted phases of these elements, in the same method. Most of those were relaxed by a learned potential and then loosely by DFT, which in a few left the potential's cell as it was.", "In our tests the cohesive energies of 22 transition metals missed by 0.4 eV per atom on average, and a compound carries its elements' errors in proportion.", "The states at the Fermi level are averaged over about 0.1 eV.", "A label such as Sr1 counts that element's sites, in the structure's order.", "The formation energy is relative to fcc Sr (ferromagnetic in r²SCAN, unlike the real metal; the moments lower that metal by about 8 meV per Sr atom), fcc Ag and tetragonal In.", "Our list of phases has no other structure of this formula, so none was compared."], "values": {"formation_energy_eV_per_atom": -0.381, "energy_above_hull_meV_per_atom": 48, "cohesive_energy_eV_per_atom": 2.46, "band_gap_eV": 0.0, "states_at_fermi_level_per_eV_per_atom": 0.37, "unenhanced_sommerfeld_coefficient_mJ_per_K2_per_mol_of_atoms": 0.86, "density_g_per_cm3": 4.58, "volume_Å3_per_atom": 35.48, "magnetic_order": "none", "dimensions_of_bonding": 3, "is_polar": false, "nearest_neighbours_Å": {"Sr–Ag": 3.22, "Sr–In": 3.32, "In–In": 3.36}, "neighbours": {"Sr1": "7 In at 3.32 to 3.92 Å and 5 Sr at 3.73 to 3.89 Å [anticuboctahedron]", "Sr2": "4 In (1 at 3.44, 2 at 3.71 and 1 at 3.87 Å), 3 Ag (2 at 3.45 and 1 at 3.59 Å) and 7 Sr (6 at 3.84 to 4.00 and 1 at 4.55 Å)", "Sr3": "4 In (3 at 3.57 and 1 at 3.96 Å) and 10 Sr (6 at 3.78 to 3.93 and 4 at 4.55 to 4.59 Å)", "Sr4": "1 Ag at 3.22 Å, 3 In (1 at 3.51 and 2 at 3.59 Å) and 6 Sr at 3.73 to 3.89 Å", "Sr5": "3 Ag (1 at 3.26 and 2 at 3.42 Å), 3 In (1 at 3.42 and 2 at 3.82 Å) and 7 Sr (6 at 3.84 to 3.91 and 1 at 4.57 Å)", "Sr6": "1 Ag at 3.29 Å, 5 In at 3.38 to 3.91 Å and 5 Sr (2 at 3.85, 2 at 3.93 and 1 at 4.00 Å)", "Ag": "8 Sr at 3.22 to 3.59 Å [cube]", "In1": "8 Sr at 3.32 to 3.92 Å and 3 In (1 at 3.36 and 2 at 3.56 Å)", "In2": "1 In at 3.36 Å and 9 Sr at 3.57 to 3.91 Å", "In3": "9 Sr at 3.38 to 3.96 Å and 2 In at 3.56 Å"}, "lowest_mixture_of_other_formulas": [{"formula": "Sr3In2", "space_group": "C2/c", "share_of_atoms": 0.667, "formation_energy_eV_per_atom": -0.484, "structure_is_by_analogy": true}, {"formula": "Sr5Ag2In", "space_group": "I4/mcm", "share_of_atoms": 0.267, "formation_energy_eV_per_atom": -0.326, "structure_is_from": "Alexandria"}, {"formula": "SrAg", "space_group": "Pnma", "share_of_atoms": 0.067, "formation_energy_eV_per_atom": -0.289, "structure_is_from": "the Materials Project"}], "energy_above_that_mixture_meV_per_atom": 48}, "structure": {"cell": {"a": 10.093, "b": 5.691, "c": 13.339, "beta": 112.15}, "sites": [["Sr", "2e", 0.019, 0.25, 0.4151], ["Sr", "2e", 0.2542, 0.25, 0.9981], ["Sr", "2e", 0.3708, 0.25, 0.3628], ["Sr", "2e", 0.3713, 0.25, 0.6464], ["Sr", "2e", 0.6577, 0.25, 0.1676], ["Sr", "2e", 0.8296, 0.25, 0.8407], ["Ag", "2e", 0.5444, 0.25, 0.9044], ["In", "2e", 0.0737, 0.25, 0.7223], ["In", "2e", 0.7428, 0.25, 0.529], ["In", "2e", 0.98, 0.25, 0.1375]], "relaxed_in": "r²SCAN", "before_relaxation": {"source": "a calculated one from the Alexandria database", "space_group": "P2_1/m", "cell": {"a": 10.067, "b": 5.757, "c": 13.29, "beta": 111.31}, "sites": [["Sr", "2e", 0.0175, 0.25, 0.4148], ["Sr", "2e", 0.2529, 0.25, 0.9979], ["Sr", "2e", 0.3683, 0.25, 0.358], ["Sr", "2e", 0.3754, 0.25, 0.6433], ["Sr", "2e", 0.6581, 0.25, 0.1699], ["Sr", "2e", 0.8294, 0.25, 0.8394], ["Ag", "2e", 0.5414, 0.25, 0.904], ["In", "2e", 0.0787, 0.25, 0.7214], ["In", "2e", 0.7389, 0.25, 0.5299], ["In", "2e", 0.982, 0.25, 0.1361]]}}, "notes_on_the_results": {"notes": ["No moments survive from a start with parallel spins."]}, "run_times": {"relaxation_and_ground_state": ["The learned potential PET-MAD, first guess at the structure, which DFT may not use (20 atoms): 11 s on 4 vCPUs (AMD EPYC).", "r²SCAN single point (20 atoms, 12 k-points, spin-polarised): 1.9 min on 4 vCPUs (Intel Xeon).", "r²SCAN single point, 2 runs (20 atoms, 50 k-points, light settings): 19 s (spin-polarised) and 19 s on 16 vCPUs.", "r²SCAN relaxation, 2 runs (20 atoms): 29 s (60 k-points, 6 steps) and 36 s (120 k-points, 2 steps) on 16 vCPUs.", "r²SCAN single point with band energies (20 atoms, 72 k-points, bands at 119 k-points): 35 s on 16 vCPUs (AMD EPYC).", "Together these used 45 vCPU-minutes."]}}